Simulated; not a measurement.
{"formula": "Ta2O5", "space_group": "C2/c", "property": "point defect", "of": {"defect": "P on O's site", "site": ["O", "8f", 0.1103, 0.4452, 0.975]}, "method": {"name": "HSE06 supercell at one k-point, with the atoms relaxed from where r²SCAN left them after a search in PBEsol, and corrected for its size, with r²SCAN's changes of energy in a larger supercell of 168 atoms", "program": "VASP 6.6.1, with our DFT code for the band gap and the permittivities, and pydefect 0.10.1 for the correction", "known_error": "This sort of defect wasn't checked systematically, but donors' levels deeper than 0.1 eV were 0.3 eV from measured ones on average, and anion vacancies' 0.5 eV; those tests had no larger supercell and no relaxation in the hybrid. This method failed a later check on impurities of many sorts, though it would have passed without the cases in Ge. It missed 11 of 52 measured levels, and we allowed at most a fifth. With each missed one put at a band edge, it was off by 17% of the gap on average, and a guess of mid-gap by 24%. That leaves out 54 more, which it hadn't settled or hadn't been run for. Of the 33 in hosts other than Ge it missed 2, and was off by 9%, against that guess's 24%."}, "notes": ["In such a compound of Ta, HSE06's gap may be too wide as well as too narrow, and the levels' depths err with it.", "The remaining notes are on the crystal's structure and ground state.", "In a wide-gap oxide of Ti, V, Nb, Ta, Mo or W, the gap in r²SCAN is typically 0 to 15% below the measured edge of absorption, by our tests."], "caution": "Some of these results are doubtful; see the notes after them.", "values": {"host_band_gap_eV": 4.7, "stable_charges": [3, -1], "further_charges_may_be_stable": true, "transition_levels": [{"charges": "+3/-1", "above_valence_band_eV": 3.77, "below_conduction_band_eV": 0.93}]}, "structure": {"cell": {"a": 12.82, "b": 4.867, "c": 5.534, "beta": 103.83}, "sites": [["Ta", "8f", 0.1403, 0.2463, 0.2653], ["O", "4e", 0, 0.1032, 0.25], ["O", "8f", 0.1103, 0.4452, 0.975], ["O", "8f", 0.2049, 0.0707, 0.6276]], "relaxed_in": "r²SCAN", "starting_structure": "a calculated one from the Open Quantum Materials Database"}, "ground_state": {"method": "r²SCAN", "program": "our DFT code", "energy_above_hull_meV_per_atom": 0, "magnetic_order": "none"}, "notes_on_the_results": {"notes": ["Charges from +3 to −1 were calculated, in a supercell of 70 atoms whose images lie 9.7 Å apart. There, at one mean-value k-point, away from Γ, VASP relaxed 102 defect structures with PBEsol, and then, with r²SCAN, the best at each charge that the defect held. A relaxation stops, often at its first step in the second functional, once it is predicted to gain under 4 meV more in the first or 8 meV in the second, and that gain is counted. One that runs out of steps may have up to 50 meV left. The size correction (after Kumagai and Oba) uses a static permittivity of 20 to 47 by axis. Each of three sites of O had its own search through the charges. The numbers here are for the site O2, on which the defect costs least in r²SCAN, to within 0.05 eV, at a charge of +3.", "VASP then relaxed the perfect cell and six of the defect's structures in HSE06, on the same lattice. The perfect cell's atoms moved by up to 0.04 Å, which gained 0.08 eV, and the defect's structures were given the same moves beforehand. The valence-band top is the perfect cell's highest level, moved by r²SCAN's step from its k-point to the true top. The gap of 4.70 eV is HSE06's by our DFT code on r²SCAN's structure, plus the 0.01 eV by which relaxing widened it at the cell's k-point. These values leave out spin–orbit coupling, which narrows the ground state's gap by 0.04 eV.", "With r²SCAN, VASP also relaxed the states that are stable or nearly so in a larger supercell, of 168 atoms whose images lie 12.8 Å apart, and corrected them likewise. That changed their energies by +0.19 eV at +3, +0.10 eV at +2, +0.05 eV at +1, −0.01 eV at 0 and −0.03 eV at −1. HSE06 wasn't run in that cell, and its energies at those charges are given the same changes.", "As the Fermi level rises through the gap, the defect's charge goes from +3 to −1. (+3/−1) lies 3.77 eV above the valence-band top and 0.93 eV below the conduction-band bottom. It takes more than one electron at once (negative U), and there the charge +2 lies 0.15 eV higher, +1 lies 0.23 eV higher and 0 lies 0.52 eV higher.", "Counting from the valence-band top, the study from r²SCAN's energies, in HSE06's gap of 4.69 eV on r²SCAN's structure, has (+3/−1) at 3.63 eV.", "At a charge of −1, it has 2 Ta at 2.23 to 2.41 Å and 1 O at 2.63 Å, where O had 2 Ta at 1.83 to 1.99 Å, and lies 0.8 Å off the site. At a charge of +3, it has 2 O at 1.60 to 1.65 Å, where O had 2 Ta at 1.83 to 1.99 Å (of which 2 Ta are now 2.52 to 2.91 Å away), and lies 1.4 Å off the site, and one Ta atom has moved 1.5 Å away from the defect's site.", "At a charge of +1 it can rearrange, but the best such structure that was found misses being stable by 0.23 eV where it comes nearest: it has 1 O at 1.69 Å, where O had 2 Ta at 1.83 to 1.99 Å (of which 2 Ta are now 2.34 to 2.47 Å away), and lies 0.8 Å off the site.", "The defect's own relaxation in HSE06 gained 0.04 eV at +3, 0.03 eV at +2, 0.02 eV at +1, 0.04 eV at 0 and 0.02 eV at −1.", "The levels on the other sites are only for information, and are from r²SCAN's energies in the first supercell, counted from HSE06's valence-band top. On O1 it costs 1.19 eV more in mid-gap, and has (+3/−1) at 3.19 eV. On O3 it costs 1.04 eV more in mid-gap, and has (+3/+1) at 3.39 eV; (+1/−1) unsettled at 3.73 eV. So a lower state on another site may have been missed.", "No charge more positive than +3 was calculated, though it may reach one, so a level may be missing. Only the nearest neighbours are listed, so longer bonds may be left out. An element's sites are numbered in the order in which the structure lists them.", "The functionals r²SCAN and HSE06 agree that this defect can turn positive (a donor level) or negative (an acceptor level), and that it is stable at a charge of +3 and −1. A level counts here however deep it is, and needn't dope the crystal. Further charges may be stable in each. The one level that can be compared is (+3/−1): r²SCAN and HSE06 put it 77% and 80% of the way up their gaps, and differ by 3% of the gap. These results aren't independent: the hybrid starts from r²SCAN's structures and spins and tries no other charge, and r²SCAN takes HSE06's band edges. The defect wasn't calculated in DD-RSH-CAM."]}, "run_times": {"this_property": ["Our DFT code, r²SCAN single point (14 atoms, 60 k-points): 4 s on 4 vCPUs (AMD EPYC).", "Our DFT code, HSE06 single point with band energies (14 atoms, 36 k-points, bands at 7 k-points): 61 s on 16 vCPUs (AMD EPYC).", "Our DFT code, r²SCAN single point with band energies (14 atoms, 120 k-points, bands at 4 k-points): 8 s on 4 vCPUs (AMD EPYC).", "Our DFT code, r²SCAN DFPT Γ-point phonons, permittivity and Born charges with their ground state (14 atoms, 60 k-points, further k-points of its own for the field's response): 23 s on 16 vCPUs (AMD EPYC).", "pydefect, finite-size charge corrections, 126 runs: 1 to 5 s each on 4 vCPUs (AMD EPYC), summing to 4.0 min.", "Its runs, timed or not, include those on the perfect crystal, and the semilocal search for the defect's structures."]}}